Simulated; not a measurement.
{"formula": "Be2SeS", "space_group": "P-4m2", "property": "electronic permittivity and Born charges", "method": {"name": "HSE06 perturbation theory, with the ions held, on the structure from r²SCAN", "program": "dft", "known_error": "In our tests of HSE06 on 19 crystals without moments, the electronic permittivity was typically 2% from the measured one, and at worst 35% too low."}, "notes": ["The indices and the reflectance, at normal incidence, hold well below the gap and above the vibrations, and the polarisability is by Clausius and Mossotti's relation. A single permittivity is a mean over directions, and the single index and the reflectance follow from the mean electronic permittivity. The principal indices are listed lowest first, and the birefringence is their spread.", "Tensors have x along a and y in the plane of a and b, and a Born tensor is that of the atom at its site's listed position, with a row for each direction of the field.", "The structure's stability wasn't tested in HSE06.", "The remaining notes are on the crystal's structure and ground state.", "The gap in r²SCAN is typically 20 to 30% too narrow, by our tests."], "caution": "The crystal's structure or ground state is in some doubt; see the notes after the results.", "structure": {"cell": {"a": 3.547, "c": 5.013}, "sites": [["Be", "2g", 0, 0.5, 0.2634], ["Se", "1a", 0, 0, 0], ["S", "1c", 0.5, 0.5, 0.5]], "relaxed_in": "r²SCAN", "starting_structure": "a calculated one, made by putting other elements into a structure from the Materials Project or the Crystallography Open Database and relaxing it with the learned potential PET-OMat"}, "values": {"electronic_permittivity": 5.24, "refractive_index": 2.29, "principal_refractive_indices": [2.289, 2.291, 2.291], "birefringence": 0.002, "reflectance_below_the_gap": 0.154, "electronic_polarisability_Å3_per_formula_unit": 8.82, "electronic_permittivity_tensor": [[5.25, 0, 0], [0, 5.25, 0], [0, 0, 5.24]], "born_charges_e": [{"site": "Be", "mean": 1.63, "tensor": [[1.66, 0, 0], [0, 1.59, 0], [0, 0, 1.64]]}, {"site": "Se", "mean": -1.49, "tensor": [[-1.45, 0, 0], [0, -1.45, 0], [0, 0, -1.57]]}, {"site": "S", "mean": -1.77, "tensor": [[-1.8, 0, 0], [0, -1.8, 0], [0, 0, -1.71]]}]}, "ground_state": {"method": "r²SCAN", "program": "dft", "energy_above_hull_meV_per_atom": 16, "magnetic_order": "none"}, "notes_on_the_results": {"notes": ["The remaining notes are on the crystal's structure and ground state.", "Another structure of this formula, one from Alexandria in space group I-42d, lies 6 meV per atom below the crystal."]}, "run_times": {"this_property": ["HSE06 single point (4 atoms, 36 k-points): 6 s on 16 vCPUs (AMD EPYC).", "HSE06 DFPT permittivity and Born charges with their ground state (4 atoms, 36 k-points, 384-point k-mesh for the field's response in a reduced basis, 800-point k-mesh for the sum of the electric susceptibility, 48-point k-mesh for the exact exchange in that response): 3.3 min on 16 vCPUs (AMD EPYC).", "Together these used 55 vCPU-minutes."]}}